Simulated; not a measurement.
{"series": "A radical breaks one of a surface atom's bonds (the surface: diamond(100)-(2×1), with one F on each dimer atom; the site: 1; the bond: to *C (a back bond); the atom's end groups: F₂; the atom's bonds to the solid: 2; the atom that the radical attacks: the reacting one; the earlier steps: 1 × F₂)", "what_changes": "the etchant", "about": "These values are gathered from the members' own records, and the series may have further members that aren't given here. A pair of members is compared in the methods that have both. The methods disagree on it if two put it in opposite orders, each by more than any stated margin, and it's otherwise too close to tell if one is within that margin. Signs are counted likewise. A percentage is null where the mean size is within the margin. Agreement between methods doesn't show that they're right.", "quantities": [{"quantity": "the adsorption energy, in eV", "methods_and_checks": ["Plane-wave PAW DFT on slabs in the DFT code, with no zero-point terms. A learned potential proposed the structures, r²SCAN+rVV10 converged them, and any other method is a single point on those. For five abstractions of H from silanes and germane by H or Br atoms in the gas, whose measured activation energies are 0.03 to 0.22 eV, r²SCAN+rVV10 and HSE06-D3(BJ) gave no barrier, and CCSD(T) on r²SCAN+rVV10's paths was 67% too low, so all missed our mark. The highest step of one atom's removal didn't predict the measured activation energies of eight whole etches of Si and SiO₂, and missed our mark. Three of those, all by halogens or their atoms, had a stage for which no path to a stable product was found, and the other five were off by 0.8 eV on average (about 80%). RPBE has no dispersion term, so can put a state that dispersion binds, as it does a large adsorbed molecule, far too high. The methods' agreement is therefore also counted without it. A value “on a cluster” is a hybrid's on the slab, corrected to the named method on a cluster that is cut from it, and so isn't independent of that hybrid's."], "members": [{"member": "F", "note": "Its own record lists a doubt. Earlier steps pressed their atoms into a tight place, and the value includes the relief of any strain there.", "r²SCAN+rVV10": -0.1, "HSE06-D3(BJ)": -0.02, "rev-vdW-DF2": -0.14, "RPBE": 0.0, "ωB97M-V on a cluster": -0.02}, {"member": "H", "note": "Its own record lists a doubt. Earlier steps pressed their atoms into a tight place, and the value includes the relief of any strain there.", "r²SCAN+rVV10": -0.05, "CCSD(T) on a cluster": -0.01, "HSE06-D3(BJ)": -0.02, "rev-vdW-DF2": -0.05, "RPBE": 0.04, "ωB97M-V": 0.01}], "agreement": {"margin": 0.03, "all methods but RPBE and ωB97M-V on a cluster and CCSD(T) on a cluster": {"on_each_member's_sign": {"agree": 0, "disagree": 0, "too_close_to_tell": 2}, "on_each_pair's_order": {"agree": 0, "disagree": 0, "too_close_to_tell": 1}}, "all methods": {"on_each_member's_sign": {"agree": 0, "disagree": 1, "too_close_to_tell": 1}, "on_each_pair's_order": {"agree": 0, "disagree": 0, "too_close_to_tell": 1}}, "HSE06-D3(BJ) against r²SCAN+rVV10": {"on_each_member's_sign": {"agree": 0, "disagree": 0, "too_close_to_tell": 2}, "on_each_pair's_order": {"agree": 0, "disagree": 0, "too_close_to_tell": 1}, "mean_difference": 0.055, "mean_absolute_difference_as_percent_of_the_mean_size": 73.3, "mean_absolute_difference_in_changes_between_members_as_percent_of_their_mean_size": 100.0}, "rev-vdW-DF2 against r²SCAN+rVV10": {"on_each_member's_sign": {"agree": 2, "disagree": 0}, "on_each_pair's_order": {"agree": 1, "disagree": 0}, "mean_difference": -0.02, "mean_absolute_difference_as_percent_of_the_mean_size": 26.7, "mean_absolute_difference_in_changes_between_members_as_percent_of_their_mean_size": 80.0}, "RPBE against r²SCAN+rVV10": {"on_each_member's_sign": {"agree": 0, "disagree": 1, "too_close_to_tell": 1}, "on_each_pair's_order": {"agree": 1, "disagree": 0}, "mean_difference": 0.095, "mean_absolute_difference_as_percent_of_the_mean_size": 126.7, "mean_absolute_difference_in_changes_between_members_as_percent_of_their_mean_size": 20.0}}}]}